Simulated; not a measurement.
{"formula": "BaCaMg2Pd", "space_group": "P4/mmm", "property": "orbital make-up of the electronic states", "method": {"name": "r²SCAN, with Löwdin's projections of the states", "program": "our DFT code", "known_error": "In our tests on 61 crystals, our DFT code and VASP agreed within 0.05 eV on a centre and 1 point on a share nine times in ten, but another choice of orbitals often changes a share by 10 to 60% of itself, and typically moves a centre by 0.1 eV, or by 0.3 for an early metal's d and 0.7 for a metal's p."}, "notes": ["Our DFT code projects the states on free atoms' orbitals, made orthogonal by Löwdin's method, and our own script averages over energy, so counts and shares are approximate.", "The remaining notes are on the crystal's structure and ground state.", "r²SCAN can give a metal moments that are too large, or that the real one lacks, and can choose the wrong order."], "caution": "Some of these results are doubtful; see the notes after them.", "values": {"filled_shells": null, "shares_at_the_fermi_level_percent": null}, "structure": {"cell": {"a": 5.331, "c": 5.414}, "sites": [["Ba", "1a", 0, 0, 0], ["Ca", "1c", 0.5, 0.5, 0], ["Mg", "2e", 0, 0.5, 0.5], ["Pd", "1d", 0.5, 0.5, 0.5]], "relaxed_in": "r²SCAN", "starting_structure": "a calculated one from the Alexandria database"}, "ground_state": {"method": "r²SCAN", "program": "our DFT code", "energy_above_hull_meV_per_atom": 79, "magnetic_order": "ferromagnetic"}, "notes_on_the_results": {"notes": ["A run for this analysis departs from the ground state's: a moment differs by 0.81 μB. So one of the two isn't converged, or they are in different states. For that reason its figures, which follow, don't count as the crystal's values. Filled states per atom, of the shells that this analysis covers, with their centre, and in brackets their mean energies around the 10% and the 90% mark: Ba 5p, 6.0 electrons at −14.46 eV (−14.51 to −14.43); Pd 4d, 9.7 electrons at −3.26 eV (−3.54 to −2.96). Energies are from the Fermi level, and states are counted down to −12 eV, or −17 for Ba 5p. A shell may have gaps between its marks, and a little weight in a distant band can pull either one far out.", "A run for this analysis departs from the ground state's: a moment differs by 0.81 μB. So one of the two isn't converged, or they are in different states. For that reason its figures, which follow, don't count as the crystal's values. States at the Fermi level, per eV and per atom of each element: Ba 5d 1.338, Ca 3d 0.432 and Pd 4d 0.090. So the states there are 45% Ba 5d, 15% Ca 3d, 3% Pd 4d and 37% in other orbitals. The d shells of Ba and Ca are wide enough to take in part of their neighbours' states, so their shares can be too high. All the states, of both spins, per eV and atom: 0.592 at the Fermi level. Below it they average 0.724 over 0.3 eV and 0.508 over 1.5 eV, and above it 0.763 and 0.628. Within 1.5 eV of the Fermi level, and averaged over about 0.1 eV, that density is highest (1.00) at the upper end of that range. It is lowest (0.31) at +0.60 eV."]}, "run_times": {"this_property": ["Our DFT code, r²SCAN single point with density of states, 8 runs (5 atoms, 2,028-point k-mesh for the density of states, spin-polarised): from 38 s (7×7×7 k-mesh) to 87 s (10×10×10 k-mesh) on 16 vCPUs (Intel Xeon), summing to 7.9 min.", "Of these, the runs added for the analysis of the shells (methods run: r²SCAN) used 67 vCPU-minutes.", "Of these, the runs added for the analysis of the Fermi level (methods run: r²SCAN) used 59 vCPU-minutes.", "A calculation may also rest on runs that weren't added for it."]}}